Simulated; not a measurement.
{"formula": "YPtCuSn2", "space_group": "I-4m2", "property": "optical response and colour of a metal", "method": {"name": "r²SCAN", "program": "dft", "known_error": "In our tests on 21 metals, its reflectance near 633 nm missed the measured one by 4 percentage points in the median, but by 19 to 28 in copper, TiN and AuAl₂, and in an earlier test by 38 in VN."}, "notes": ["The spectrum is that of independent particles, without local fields or spin–orbit coupling. The free electrons' damping isn't calculated, but taken as 0.1 eV. The transitions between bands are smeared by 0.1 eV, and their lifetimes, which would smooth peaks and dips, are left out.", "A reflectance is a flat surface's at normal incidence, and the colour is that of its mirror reflection in daylight. They and ε are means over polarisations. The film is free-standing and has that mean ε, and the sunlight is AM1.5G. The sphere is far smaller than the wavelength, and a value for a range is a mean over photon energy.", "r²SCAN puts the filled d bands of Cu too high, so any transitions from them begin too low, in a true metal by some tenths of an eV.", "The lowest plasmon is taken as the first energy at which ε₁ rises through zero with an ε₂ under 2, or under 5 if that zero is sharp. The strongest peak of energy loss can lie far higher. Over 8 eV ε₁ often grazes zero, so the plasmon can be many eV wide, and another zero could have counted. Its energy hasn't been tested against measurement.", "The remaining notes are on the crystal's structure and ground state.", "r²SCAN puts grey tin, the reference for Sn, about 0.1 eV per atom too far below white tin, the metal (against the real difference in Mehl et al., arXiv:2010.07168). So a metal's formation energy can be about 0.1 eV too high for each Sn atom, as our fit to measured intermetallics also finds, with a wide scatter. That changes its energy above the hull only where elemental Sn is a competing phase."], "values": {"unscreened_plasma_energy_of_free_electrons_eV": 5.33, "least_unscreened_plasma_energy_over_polarisations_eV": 4.75, "polarisation_of_plasmon_and_onset": "along c", "lowest_plasmon_eV": 12.77, "interband_onset_eV": null, "reflectance_percent": {"450 nm": 46, "550 nm": 45, "633 nm": 50, "650 nm": 51}, "permittivity_at_633_nm": {"ε1": -0.77, "ε2": 15}, "interband_ε2": {"0.5 eV": 21, "0.75 eV": 24, "1 eV": 26, "1.25 eV": 13, "1.5 eV": 14, "2 eV": 14, "3 eV": 14, "5 eV": 8.2}, "plasmonic_quality_−ε1/ε2_at_633_nm": 0.05, "colour_CIELAB": {"L*": 74, "a*": 1, "b*": 0, "C*": 1}, "sunlight_absorbed_by_an_opaque_piece_percent": 44, "daylight_through_a_10_nm_film_percent": 31, "width_of_hyperbolic_range_eV": 0.0, "absorption_of_a_small_sphere_in_water_um2_per_um3": {"400 to 700 nm": 17, "700 to 1350 nm": 7.5}, "mean_interband_ε2_from_800_to_2500_nm": 20}, "structure": {"cell": {"a": 4.386, "c": 11.081}, "sites": [["Y", "2a", 0, 0, 0], ["Pt", "2c", 0, 0.5, 0.25], ["Cu", "2d", 0, 0.5, 0.75], ["Sn", "4e", 0, 0, 0.3759]], "relaxed_in": "r²SCAN", "starting_structure": "a guess, made by putting other elements into a known structure and scaling its cell"}, "ground_state": {"method": "r²SCAN", "program": "dft", "energy_above_hull_meV_per_atom": 176, "magnetic_order": "none"}, "notes_on_the_results": {"notes": ["The free electrons' plasma energy is 5.33 eV (4.7 across c and 6.3 along c). The plasmon is given for light polarised along c, where the crystal conducts best. That polarisation's ε₁ first rises through zero at 2.84 eV, but with an ε₂ of 11 that is too damped to count as a plasmon. The lowest zero that is sharp, or has little loss, is the plasmon at 12.77 eV.", "Up to 8 eV, the mean ε₂ of the transitions between bands has local peaks of 28 at 0.9 eV and 17 at 1.7 eV. For light polarised along c, the ε₂ of the transitions between bands is already over 1 at 0.3 eV, the lowest energy that is looked at, so no onset is given. A clear window, in which it stays under 1 just above the plasmon, is looked for only where the plasmon lies under 5 eV.", "At 633 nm, by axis, ε is 0.25 + 15i across c and −2.8 + 14i along c. Depending on the polarisation, it reflects 49% across c and 52% along c, a contrast of 3 points.", "The absorption of a small sphere of it in water has no strong, clear peak between 0.5 and 5 eV, but rises to 63 μm² per μm³ by 5 eV. The sphere's plasmon needs ε₁ near −3.5 and a small ε₂.", "From 1.43 eV to 2.84 eV, ε₁ is negative for one polarisation and positive for another, and that is the widest of several such stretches. But to count as hyperbolic it has to be larger in size than ε₂ in both, and no such range is 0.05 eV wide. Within that stretch it comes nearest at 1.55 eV, where ε is 3.0 + 16i across c and −2.6 + 14i along c."]}, "run_times": {"this_property": ["r²SCAN single point with independent-particle optics (5 atoms, 576 k-points, 41 empty bands): 15 min on 4 vCPUs (Intel Xeon)."]}}